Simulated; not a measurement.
{"series": "A free film of polar orthorhombic (Pca2₁) Hf0.5Zr0.5O2 with (011) faces, 8 layers of cations thick, at +3% biaxial strain", "what_changes": "what cancels the polarisation's bound charge", "about": "These values are gathered from the members' own records, and the series may have further members that aren't given here. A pair of members is compared in the methods that have both. The methods disagree on it if two put it in opposite orders, each by more than any stated margin, and it's otherwise too close to tell if one is within that margin. Signs are counted likewise. A percentage is null where the mean size is within the margin. Agreement between methods doesn't show that they're right.", "quantities": [{"quantity": "the film's gap, in eV", "methods_and_checks": [{"for": ["nothing"], "about": "Single points, in VASP unless another code is named, on r²SCAN+rVV10 structures that the learned potential PET-MAD searched, at 0 K with static nuclei. One-shot HSE06 is HSE06's energy and levels on r²SCAN+rVV10's orbitals, without self-consistency. The crystals' ionisation energies in HSE06, one-shot or self-consistent, against 9 from photoemission on oxides and GaN: 7% off on average (our mark is 10%), and 3 are too large in size; the changes between them are 71% off (mark 50%), and 24 of 27 go the right way. This missed our marks. A search with twice the effort, from another seed, found a lower form, by over 0.02 J/m², in 0 of 40 bare films that keep their phase. The largest gain was 0.00 J/m², or 0% of their mean surface energy. The records give the forms so found, but a film with no such start may have missed as much. One-shot gaps are wider than self-consistent ones by 10% in TiO2, 32% in CeO2, and within 5% of them in our other compounds that had both."}, {"for": ["1 × (OH⁻ added on the polarisation's positive face and H⁺ added on its negative one)"], "about": "Single points, in VASP unless another code is named, on r²SCAN+rVV10 structures that the learned potential PET-MAD searched, at 0 K with static nuclei. One-shot HSE06 is HSE06's energy and levels on r²SCAN+rVV10's orbitals, without self-consistency. The crystals' ionisation energies in HSE06, one-shot or self-consistent, against 9 from photoemission on oxides and GaN: 7% off on average (our mark is 10%), and 3 are too large in size; the changes between them are 71% off (mark 50%), and 24 of 27 go the right way. This missed our marks. A search with twice the effort, from another seed, found a lower form, by over 0.02 J/m², in 3 of 34 films with an ending or moved ions that keep their phase. The largest gain was 0.09 J/m², or 8% of their mean surface energy. The records give the forms so found, but a film with no such start may have missed as much. With hydrogen on the faces, the levels depend on which of several nearly tied arrangements is lowest. In 33 of our first 94 watered films with several forms, those within 0.1 eV of each other differed by over 0.5 eV in the vacuum's step, and by up to 1.9 eV, or 30% of an ionisation energy. One-shot gaps are wider than self-consistent ones by 10% in TiO2, 32% in CeO2, and within 5% of them in our other compounds that had both."}], "members": [{"member": "nothing", "note": "It has left its phase, as it was cut.", "r²SCAN+rVV10": 4.32, "one-shot HSE06": 5.51, "HSE06": 5.39}, {"member": "1 × (OH⁻ added on the polarisation's positive face and H⁺ added on its negative one)", "r²SCAN+rVV10": 3.61, "one-shot HSE06": 4.77}], "agreement": {"margin": 0.05, "all methods": {"on_each_member's_sign": {"agree": 2, "disagree": 0}, "on_each_pair's_order": {"agree": 1, "disagree": 0}}, "one-shot HSE06 against r²SCAN+rVV10": {"on_each_member's_sign": {"agree": 2, "disagree": 0}, "on_each_pair's_order": {"agree": 1, "disagree": 0}, "mean_difference": 1.17, "mean_absolute_difference_as_percent_of_the_mean_size": 29.6, "mean_absolute_difference_in_changes_between_members_as_percent_of_their_mean_size": 4.2}}}, {"quantity": "the vacuum's level beside the polarisation's negative face, over that beside its positive one, in eV", "methods_and_checks": [{"for": ["nothing"], "about": "Single points, in VASP unless another code is named, on r²SCAN+rVV10 structures that the learned potential PET-MAD searched, at 0 K with static nuclei. One-shot HSE06 is HSE06's energy and levels on r²SCAN+rVV10's orbitals, without self-consistency. It hasn't been checked against measurements. A search with twice the effort, from another seed, found a lower form, by over 0.02 J/m², in 0 of 40 bare films that keep their phase. The largest gain was 0.00 J/m², or 0% of their mean surface energy. The records give the forms so found, but a film with no such start may have missed as much."}, {"for": ["1 × (OH⁻ added on the polarisation's positive face and H⁺ added on its negative one)"], "about": "Single points, in VASP unless another code is named, on r²SCAN+rVV10 structures that the learned potential PET-MAD searched, at 0 K with static nuclei. One-shot HSE06 is HSE06's energy and levels on r²SCAN+rVV10's orbitals, without self-consistency. It hasn't been checked against measurements. A search with twice the effort, from another seed, found a lower form, by over 0.02 J/m², in 3 of 34 films with an ending or moved ions that keep their phase. The largest gain was 0.09 J/m², or 8% of their mean surface energy. The records give the forms so found, but a film with no such start may have missed as much. With hydrogen on the faces, the levels depend on which of several nearly tied arrangements is lowest. In 33 of our first 94 watered films with several forms, those within 0.1 eV of each other differed by over 0.5 eV in the vacuum's step, and by up to 1.9 eV, or 30% of an ionisation energy."}], "members": [{"member": "nothing", "note": "It has left its phase, as it was cut.", "r²SCAN+rVV10": 0.01, "r²SCAN": 0.01, "PBEsol": 0.0, "LDA": 0.0}, {"member": "1 × (OH⁻ added on the polarisation's positive face and H⁺ added on its negative one)", "r²SCAN+rVV10": -1.76, "r²SCAN": -1.78, "PBEsol": -1.59, "LDA": -1.56}], "agreement": {"margin": 0.05, "all methods": {"on_each_member's_sign": {"agree": 1, "disagree": 0, "too_close_to_tell": 1}, "on_each_pair's_order": {"agree": 1, "disagree": 0}}, "r²SCAN against r²SCAN+rVV10": {"on_each_member's_sign": {"agree": 1, "disagree": 0, "too_close_to_tell": 1}, "on_each_pair's_order": {"agree": 1, "disagree": 0}, "mean_difference": -0.01, "mean_absolute_difference_as_percent_of_the_mean_size": 1.1, "mean_absolute_difference_in_changes_between_members_as_percent_of_their_mean_size": 1.1}, "PBEsol against r²SCAN+rVV10": {"on_each_member's_sign": {"agree": 1, "disagree": 0, "too_close_to_tell": 1}, "on_each_pair's_order": {"agree": 1, "disagree": 0}, "mean_difference": 0.08, "mean_absolute_difference_as_percent_of_the_mean_size": 10.2, "mean_absolute_difference_in_changes_between_members_as_percent_of_their_mean_size": 10.2}, "LDA against r²SCAN+rVV10": {"on_each_member's_sign": {"agree": 1, "disagree": 0, "too_close_to_tell": 1}, "on_each_pair's_order": {"agree": 1, "disagree": 0}, "mean_difference": 0.095, "mean_absolute_difference_as_percent_of_the_mean_size": 11.9, "mean_absolute_difference_in_changes_between_members_as_percent_of_their_mean_size": 11.9}}}]}